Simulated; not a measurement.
{"formula": "Mg(BC4N4)2·2H2O", "space_group": "I-42d", "property": "effective masses", "method": {"name": "r²SCAN+rVV10 without spin–orbit coupling or phonons, as the bare bands' conductivity masses, averaged over each edge's carriers at 300 K", "program": "The DFT code and BoltzTraP2 26.3.1"}, "notes": ["A carrier's mass is the harmonic mean over directions.", "The distance to the next band is the least at one k-point, among the states within 0.1 eV of the edge.", "A density-of-states mass gives the effective density of states at 300 K, and can lie under the conductivity mass where a band isn't parabolic.", "Values are capped at 50 mₑ. A heavier mass is only rough, and the interpolation's noise can make it far too light.", "The remaining notes are on the crystal's structure and ground state.", "The gap in r²SCAN+rVV10 is typically 20 to 30% too narrow, by our tests."], "caution": "Some of these results are doubtful; see the notes after them.", "structure": {"cell": {"a": 12.265, "c": 9.107}, "sites": [["Mg", "4a", 0, 0, 0], ["B", "8d", 0.2882, 0.25, 0.125], ["C", "16e", 0.1395, 0.1976, 0.5], ["C", "16e", 0.1589, 0.7098, 0.3105], ["O", "8c", 0, 0, 0.2222], ["N", "16e", 0.0898, 0.1567, 0.408], ["N", "16e", 0.0962, 0.6471, 0.27], ["H", "16e", 0.0313, 0.0562, 0.2857]], "relaxed_in": "r²SCAN+rVV10", "starting_structure": "a measured one from the Crystallography Open Database"}, "values": {"electron_mass_mₑ": 6.6, "electron_masses_by_direction_mₑ": {"in the ab plane": 4.8, "along c": 25}, "electron_density_of_states_mass_mₑ": 6.4, "effective_density_of_conduction_states_at_300_K_per_cm3": 4.1e+20, "conduction_bottom_at": "Γ", "distance_to_the_next_conduction_band_eV": 0.0, "hole_mass_mₑ": "over 50", "hole_masses_by_direction_mₑ": {"in the ab plane": "over 50", "along c": "over 50"}, "hole_density_of_states_mass_mₑ": 43, "effective_density_of_valence_states_at_300_K_per_cm3": 7e+21, "valence_top_at": "Γ", "distance_to_the_next_valence_band_eV": 0.0}, "ground_state": {"method": "r²SCAN+rVV10", "program": "dft", "energy_above_hull_meV_per_atom": 460, "magnetic_order": "none"}, "notes_on_the_results": {"notes": ["Holes, whose edge lies at Γ: 230 mₑ in the ab plane and 310 along c, with a harmonic mean of 250. Their density-of-states mass, with all bands and valleys, is 42.7 mₑ. Two bands meet at the edge, to within 5 meV."], "on_the_method": {"known_error": "We have no test on bands as narrow as its electrons' and holes', whose masses depend strongly on the functional, and whose real carriers often hop as small polarons."}}, "run_times": {"this_property": ["r²SCAN+rVV10 single point with band energies, 6 runs (50 atoms, 3×3×3 k-mesh): from 17 s (bands at 2 k-points) to 4.1 min (bands at 320 k-points) on 16 vCPUs (Intel Xeon), summing to 12 min.", "BoltzTraP2, band interpolation and Boltzmann transport (50 atoms, 13 bands, 117 irreducible k-points): 6 s on 4 vCPUs (AMD EPYC).", "Together these used 3.2 vCPU-hours."]}}